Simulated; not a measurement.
{"formula": "Sr4P2O", "space_group": "I4/mmm", "property": "refractive index and optical absorption", "method": {"name": "r²SCAN+rVV10 by independent particles, moved to HSE06's gap, without excitons, local fields, phonons or spin–orbit coupling", "program": "dft", "known_error": "In our tests on 54 crystals with direct gaps over 1.2 eV, it missed the refractive index measured below the gap by 3% on average, while Abbe numbers were about a quarter too high, and absorption near the edge was often only half the measured."}, "notes": ["The onsets share the error of HSE06's gap. In our tests on 150 semiconductors to which it gave 1 to 4 eV, HSE06 missed the measured gap by 0.3 eV on average, and was up to about 1 eV too narrow in ionic ones.", "Coordinates of k are in the reciprocal axes of the conventional cell.", "The remaining notes are on the crystal's structure and ground state.", "The gap in r²SCAN+rVV10 is typically 20 to 30% too narrow, by our tests."], "caution": "Some of these results are doubtful; see the notes after them.", "structure": {"cell": {"a": 4.785, "c": 15.935}, "sites": [["Sr", "4c", 0, 0.5, 0], ["Sr", "4e", 0, 0, 0.1748], ["P", "4e", 0, 0, 0.3648], ["O", "2a", 0, 0, 0]], "relaxed_in": "r²SCAN+rVV10", "starting_structure": "a calculated one from the Materials Project"}, "values": {"refractive_index_at_long_wavelengths": 2.51, "electronic_permittivity": 6.28, "refractive_index_at_589_nm": 2.91, "refractive_index_at_589_nm_by_polarisation": {"across c": 3.01, "along c": 2.71}, "birefringence_at_long_wavelengths": 0.084, "birefringence_at_589_nm": 0.299, "abbe_number": null, "onset_of_direct_absorption_at_1_per_μm_eV": 1.99, "onset_above_band_gap_eV": 0.07, "onset_of_direct_absorption_at_10_per_μm_eV": 2.88, "direct_absorption_at_589_nm_per_μm": 2.9, "efficiency_of_an_ideal_solar_cell_0.5_μm_thick_by_direct_absorption_percent": 21.6}, "ground_state": {"method": "r²SCAN+rVV10", "program": "dft", "energy_above_hull_meV_per_atom": 0, "magnetic_order": "none"}, "notes_on_the_results": {"notes": ["Every transition is moved up by 0.38 eV, which makes the least direct gap 1.97 eV, as in HSE06. The band gap in HSE06 is 1.92 eV, and without phonons nothing is absorbed between the two.", "The transition across r²SCAN+rVV10's least direct gap, at the zone-boundary point k = (0, 0, 1), is allowed: its Kane energy 2|p|²/m is 3.4 eV, as a mean over polarisations (5.1 across c and 0.00 along c). That is summed over the 2 transitions within about 0.03 eV of the lowest.", "Some polarisation reaches 1 per μm at 1.98 eV, and at 2.50 eV all of them do, a spread of 0.52 eV. By axis, it is first reached at 1.98 eV across c and 2.50 eV along c.", "Up to 9 eV, the mean ε₂, smoothed, has a peak of 10 at 3.8 eV.", "Light of 589 nm lies above the direct gap, so the index there is the real part of a complex one, which we haven't tested and which can change fast with the wavelength. The mean index rises by 0.1963 from 656 to 486 nm, for an Abbe number of 9.7, which doesn't count, since the crystal absorbs at or near those wavelengths.", "Sunlight (AM1.5G) offers 16.5 mA/cm² above the band gap of 1.92 eV, of which a film 500 nm thick on a mirror, with no reflection at its front, absorbs 14.5. With only the radiative loss of a perfect absorber with that gap, a film's efficiency would be 21.6%."]}, "run_times": {"this_property": ["HSE06 single point with band energies (7 atoms, 75 k-points, bands at 1 k-point): 13 s on 16 vCPUs (AMD EPYC).", "r²SCAN+rVV10 single point with independent-particle optics, 2 runs (7 atoms, 100 k-points): 8 s (1 k-point for the optics, 34 empty bands) and 74 s (54 empty bands) on 4 vCPUs.", "Together these used 8.9 vCPU-minutes."]}}